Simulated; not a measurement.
{"formula": "Rh5Zn2GeB2", "space_group": "P4/mbm", "property": "orbital make-up of the electronic states", "method": {"name": "r²SCAN, with Löwdin's projections of the states", "program": "our DFT code", "known_error": "In our tests on 61 crystals, our DFT code and VASP agreed within 0.05 eV on a centre and 1 point on a share nine times in ten, but another choice of orbitals often changes a share by 10 to 60% of itself, and typically moves a centre by 0.1 eV, or by 0.3 for an early metal's d and 0.7 for a metal's p."}, "notes": ["Our DFT code projects the states on free atoms' orbitals, made orthogonal by Löwdin's method, and our own script averages over energy, so counts and shares are approximate.", "A shell's centre is the mean energy of the middle 80% of its filled states, over all its element's atoms, and its marks are the means around their 10% and 90% points. Its count includes its share of the bonds, so a formally empty shell has one too.", "In our tests against measurement (in arXiv:1505.05245 and arXiv:2007.11150), r²SCAN put the d states of Zn and Cd 1.6 to 3.2 eV too high.", "Energies are from the Fermi level, and states are counted down to −12 eV, or −17 for Zn 3d, Ge 4s, Ge 4p and B 2p. A shell may have gaps between its marks, so its centre is a mean and needn't be a level. Weight in a distant band can pull a mark far out, and the centre too.", "Densities of states are of both spins, and are converged to about 5%, except beside narrow peaks and in dips. Those at the Fermi level are averaged over about 0.1 eV, so beside a steep edge they take in its tail.", "The rest of the states lies in shells that aren't named, such as most elements' outer s, or in no orbital, as between the atoms. Most metals' empty p shells aren't projected on, so their neighbours' counts and shares take in part of that weight."], "structure": {"cell": {"a": 9.288, "c": 2.863}, "sites": [["Rh", "2c", 0, 0.5, 0.5], ["Rh", "8j", 0.0779, 0.2101, 0.5], ["Zn", "4g", 0.1736, 0.6736, 0], ["Ge", "2a", 0, 0, 0], ["B", "4g", 0.3737, 0.8737, 0]], "relaxed_in": "r²SCAN", "starting_structure": "a calculated one from the Alexandria database"}, "values": {"filled_shells": {"Rh 4d": {"electrons_per_atom": 8.4, "centre_eV": -3.27, "lower_mark_eV": -6.4, "upper_mark_eV": -1.3}, "Zn 3d": {"electrons_per_atom": 10.0, "centre_eV": -7.52, "lower_mark_eV": -7.8, "upper_mark_eV": -6.8}, "Ge 4s": {"electrons_per_atom": 1.3, "centre_eV": -10.22, "lower_mark_eV": -12.1, "upper_mark_eV": -5.3}, "Ge 4p": {"electrons_per_atom": 2.8, "centre_eV": -4.8, "lower_mark_eV": -8.1, "upper_mark_eV": -1.5}, "B 2p": {"electrons_per_atom": 2.4, "centre_eV": -5.1, "lower_mark_eV": -7.6, "upper_mark_eV": -1.8}}, "states_at_the_fermi_level_per_eV_per_atom": 0.21, "mean_states_per_eV_per_atom_in_ranges_from_the_fermi_level": {"−1.5 to 0 eV": 0.48, "−0.3 to 0 eV": 0.19, "0 to 0.3 eV": 0.21, "0 to 1.5 eV": 0.37}, "shares_at_the_fermi_level_percent": {"Rh 4d": 76, "B 2p": 7, "Ge 4p": 5, "the rest": 12}, "states_at_the_fermi_level_per_eV_per_atom_of_its_element": {"Rh 4d": 0.33, "Zn 3d": 0.004, "Ge 4s": 0.004, "Ge 4p": 0.11, "B 2p": 0.076}}, "ground_state": {"method": "r²SCAN", "program": "our DFT code", "energy_above_hull_meV_per_atom": 36, "magnetic_order": "none"}, "notes_on_the_results": {"notes": ["Within 1.5 eV of the Fermi level the density of states, per eV and atom and averaged over about 0.1 eV, is highest (1.07) at −1.40 eV. Within 1.5 eV of the Fermi level it is lowest (0.18) at −0.15 eV."]}, "run_times": {"this_property": ["Our DFT code, r²SCAN single point with density of states (20 atoms, 192 k-points, 1,127-point k-mesh for the density of states): 54 s on 16 vCPUs (Intel Xeon)."]}}